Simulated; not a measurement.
{"formula": "MgFe2O4", "space_group": "Imma", "property": "the optical frequencies, with the atoms that move in each", "method": {"name": "lattice dynamics at Γ, starting from the crystal as relaxed in r²SCAN+rVV10", "program": "our DFT code", "run_in": "r²SCAN+rVV10", "as_run": ["Our DFT code calculated the vibrations at Γ from displacements in r²SCAN+rVV10, for the relaxed crystal, in its magnetic order."], "in_general": "The harmonic frequencies at the zone centre of the primitive cell are calculated in the ground state's own method and magnetic order, for a metal or an insulator. They leave out the longitudinal shift, anharmonicity and the rest of the zone, so they can't show that a crystal is stable. Against 15 or more crystals' measurements, r²SCAN's and HSE06's highest frequency was typically 2 or 3% off, more if soft. Our DFT code gives the force constants, or VASP the forces on displaced atoms, from which our own scripts take them. The scripts impose the crystal's symmetry and the acoustic sum rule, and find the modes.", "caveats": ["The real crystal is a cubic spinel that is mostly inverse, with Mg and Fe mixed on the octahedral sites. This is an ordered model of the wholly inverse one, in Imma, whose a and b axes lie at 45° to the cube's."]}, "notes": ["Our DFT code calculated the vibrations at Γ from displacements in r²SCAN+rVV10, for the relaxed crystal, in its magnetic order."], "structure": {"cell": {"a": 5.876, "b": 5.91, "c": 8.308}, "sites": [["Mg", "4a", 0, 0, 0], ["Fe", "4c", 0.25, 0.25, 0.25], ["Fe", "4e", 0, 0.25, 0.6205], ["O", "8h", 0, 0.0125, 0.2492], ["O", "8i", 0.2414, 0.25, 0.0125]], "relaxed_in": "r²SCAN+rVV10", "starting_structure": "a guess, made by putting its elements into the structure of NiFe2O4 from the Materials Project"}, "values": {"lowest_optical_vibration_at_Γ_in_cm⁻¹": 132, "highest_vibration_at_Γ_without_the_longitudinal_shift_in_cm⁻¹": 686}, "notes_on_the_results": {"notes": ["Optical vibrations at Γ in cm⁻¹, each with the element that has the largest share of its kinetic energy: 132 (87% Fe), 145 (74% Fe), 185 (54% Mg), 186 (92% Fe), 210 (78% Fe), 215 (78% Fe), 216 (79% Fe), 220 (69% Fe), 234 (45% Fe), 276 (54% Mg), 276 (62% Fe), 300 (80% O), 310 (100% O), 323 (100% O), 323 (100% O), 341 (100% O), 345 (99% O), 379 (52% O), 381 (47% O), 394 (68% O), 407 (72% O), 407 (56% Mg), 410 (49% O), 425 (48% Fe), 440 (57% Mg), 475 (88% O), 475 (86% O), 483 (87% O), 488 (71% Mg), 492 (94% O), 502 (85% O), 535 (84% O), 542 (84% O), 557 (92% O), 560 (85% O), 572 (92% O), 603 (92% O), 676 (98% O), 686 (100% O). In a polar crystal these are the transverse frequencies.", "Each element's frequency in cm⁻¹, if one of its atoms moved in every primitive cell, all in step, with the other atoms held, as a root mean square over sites and directions: Mg 366, Fe 281 and O 453. The root mean square of all the frequencies at Γ, with the three acoustic ones as zero, is 399 cm⁻¹."]}, "run_times": {"this_calculation": ["Our DFT code, r²SCAN+rVV10 finite-difference Γ-point phonons with their ground state (14 atoms, 144 k-points, spin-polarised): 28 min on 16 vCPUs (Intel Xeon)."]}}